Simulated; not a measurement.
{"formula": "MgO", "crystal": "MgO", "space_group": "Fm-3m", "property": "how much a point defect lowers the lattice thermal conductivity", "of": {"defect": "Zr on Mg's site", "site": "4a (0, 0, 0)", "charge": 1, "unpaired_electrons": 1, "guest's_distance_from_that_site_in_r²SCAN_Å": 0.0, "masses_amu": {"Zr": 91.2, "Mg": 24.3}, "1e20_per_cm3_as_percent_of_the_atoms": 0.092}, "series": ["Defects on Mg's site in MgO, at a charge of +1, as scatterers of heat", "Zr on Mg's site in MgO, at each charge, as a scatterer of heat", "Zr on Mg's site in different crystals, at a charge of +1, as a scatterer of heat"], "method": {"programs": "VASP 6.6.1 for the forces, phono3py 4.13 for three-phonon scattering and the Boltzmann equation, FourPhonon 1.3 for four-phonon scattering, and our own scripts for the sum over the three lowest branches, isotope scattering (by Tamura's formula), relaxations, force constants and T-matrix", "steps": ["The defect's spin and starting structure were taken from a separate search of ours in VASP, among several structures. By that search's energies in r²SCAN, set against HSE06's band edges, this is its stable charge for Fermi levels from 4.95 to 5.89 eV above the valence-band top, in a gap of 6.54 eV.", "It was relaxed in r²SCAN in supercells of 64 and 216 sites, and from r²SCAN's structure in HSE06 and in PBEsol in 64, each at that method's own lattice constants, in a uniform background charge, with its spin held. Since one k-point can distort a defect in the small supercell, r²SCAN relaxed it there with 4 symmetric ones, and the force that one alone then leaves was taken out of the other two methods' relaxations. Its distances and stretching constants are given for the large supercell in r²SCAN, and for the small one in the other two. ", "In each of those, force constants were calculated for the guest and its first neighbours, and for any far-moved or spin-bearing atoms and their neighbours, by moves of ±0.02 Å, with symmetry used for equivalent atoms. In r²SCAN's small supercell that was done for the nearest 19 atoms, out to about the second neighbours, and every method takes the outer ones' part from there. HSE06 and PBEsol take the change from the small supercell to the large one from r²SCAN. Further out, to about 8 Å, the change in the force constants comes from the defect's strain and the pure crystal's third-order constants.", "Each phonon's rate of scattering is the T-matrix's, which holds to all orders for one defect in an endless crystal (after Mingo and others, 2010). It's averaged over the defect's orientations, multiplied by the concentration, and added to the phonon's other rates. A rate that is given for a frequency is a weighted mean over the phonons within about 12% of it, each scaled to it as the fourth power (or within about 20% and as the square, for the pure crystal's). So near a sharp resonance it can be far from the rate at that very frequency. Mass and bonds interfere, so their separate parts don't add up to the whole. A resonance here is a frequency at which one scattering channel's phase shift rises through an odd multiple of π/2, where that channel scatters as strongly as it can. It may be sharp or very broad, and is counted only if the shift goes on by at least 0.1π before it falls back. The shifts are found with the crystal's spectrum smoothed over about 0.2% of its highest frequency, so a resonance that needs a sharper feature of that spectrum, such as a flat band's edge, isn't counted. In 200 tests on coarser grids of frequencies and wavevectors, 96% gave the same result within 3%. In the others the lowest resonance moved by up to 60%, or was found on only one grid.", "The pure crystal was relaxed in each method, at 0 K and with no thermal expansion. HSE06's was relaxed in r²SCAN with the hybrid's change in the forces and stress added, as found in a supercell of 64 atoms.", "Its harmonic force constants come from moving each atom by ±0.02 Å, in r²SCAN in a supercell of 216 atoms. HSE06's and PBEsol's are those, plus the method's own difference from r²SCAN in 64 atoms. Each supercell has one k-point, away from Γ, and a cutoff of 420 eV. The dipoles' long-range part has VASP's Born charges in PBEsol, and the electronic permittivity in r²SCAN from our DFT code. It's multiplied by 1.01 in HSE06 and 0.92 in PBEsol, as fitted to their distant force constants.", "Its third- and fourth-order constants were fitted to the forces in small, randomly shaken supercells, in r²SCAN and in PBEsol. HSE06 has no fit of its own. It takes r²SCAN's, with the third order multiplied by 0.98, the ratio of the two methods' cubic forces in one shaken supercell.", "The conductivity is the lattice's alone, with three-phonon, four-phonon and natural isotope scattering, and is a mean over directions unless one is named. Relaxation times were summed over a mesh of 29,791 wavevectors, except in the three lowest branches, which our own script summed over 6,000 distinct ones that crowd towards Γ. There the three- and four-phonon rates are interpolated, with the three-phonon ones near Γ calculated on meshes two and four times as fine. For longer waves than were calculated, both are taken to fall as the square of the frequency. What the full solution of the Boltzmann equation adds to the relaxation times' result was taken from a mesh of 9,261 wavevectors, and the tunnelling between branches was added."], "known_error": "This method missed our pass mark against measurements at 300 K. For 11 impurities that give few free carriers, r²SCAN's added thermal resistivity is typically off by a factor of 1.6, either way, where the mark was 1.5. The worst three are off by 2.5 to 3, and the conductivity itself typically by 22%. Of 21 pairs of their samples that differ clearly, 15 are in the right order. A twelfth impurity gave no result. No oxide is in that check. It's much worse for dopants that give free carriers. For five in Si, 3C-SiC and GaN, the measured added resistivity is typically four times r²SCAN's, and can be far more, probably because the carriers' own scattering is left out. So these values aren't those of a crystal with that many free carriers. The change in the force constants is cut off beyond the nearest atoms, in every method alike. Against r²SCAN's own forces for a frozen sound wave, on ten dopants, that put the bonds' part of the scattering off by about 10% in the middle of the acoustic band, and by a typical factor of 1.5 (2.7 at worst) at the lowest frequencies tested, either way. Against published calculations of 12 defects, r²SCAN's added resistivity is within 40% for nine. For three shallow dopants it's about two to four times smaller than theirs, which we haven't explained."}, "results": {"r²SCAN": {"mean_conductivity_at_300_K_without_free_carriers_W_per_m_K": {"pure": 50.4, "1e17 per cm³": 50.3, "1e18 per cm³": 50.1, "1e19 per cm³": 47.7, "1e20 per cm³": 35.6, "1e21 per cm³": 15.8}, "defects_per_cm3_that_lower_it_by": {"a tenth": 2.1e+19, "half": 3.2e+20}, "with_1e20_defects_per_cm3": {"fall_at_300_K_percent": 29, "added_thermal_resistivity_at_300_K_m_K_per_kW": 8.2, "conductivity_at_300_K_with_part_of_the_scattering_W_per_m_K": {"the change of mass alone": 41.4, "the change of the bonds alone": 40.8}, "other_conductivities_W_per_m_K": {"at 200 K": {"pure": 81.8, "with_defects": 50.0}, "at 400 K": {"pure": 36.0, "with_defects": 27.7}, "at 600 K": {"pure": 22.3, "with_defects": 18.8}, "with boundaries that limit free paths to 20 nm, at 300 K": {"pure": 19.7, "with_defects": 15.9}, "with boundaries that limit free paths to 100 nm, at 300 K": {"pure": 32.9, "with_defects": 23.7}, "with boundaries that limit free paths to 1000 nm, at 300 K": {"pure": 44.2, "with_defects": 30.6}}, "below_which_half_of_the_heat_is_carried_by_relaxation_times_at_300_K": {"frequency_THz": {"pure": 6.9}, "free_path_nm": {"pure": 33}}, "mean_scattering_rates_of_phonons_at_300_K_per_ns": {"2 THz": {"by_the_defects": 1.1, "by_their_mass_alone": 0.95, "by_their_bonds_alone": 0.44, "in_the_pure_crystal": 55}, "3 THz": {"by_the_defects": 5.9, "by_their_mass_alone": 8.8, "by_their_bonds_alone": 2.2, "in_the_pure_crystal": 140}, "4 THz": {"by_the_defects": 30, "by_their_mass_alone": 89, "by_their_bonds_alone": 6.8, "in_the_pure_crystal": 300}, "6 THz": {"by_the_defects": 180, "by_their_mass_alone": 110, "by_their_bonds_alone": 25, "in_the_pure_crystal": 330}, "8 THz": {"by_the_defects": 92, "by_their_mass_alone": 32, "by_their_bonds_alone": 71, "in_the_pure_crystal": 370}, "12 THz": {"by_the_defects": 170, "by_their_mass_alone": 20, "by_their_bonds_alone": 170, "in_the_pure_crystal": 540}}}, "lowest_resonance": {"frequency_THz": 5.2}, "the_guest's_neighbours": [{"to": "2 O", "distance_Å": 2.11, "stretching_constant_eV_per_Å2": 7.2}, {"to": "4 O", "distance_Å": 2.19, "stretching_constant_eV_per_Å2": 7.1}], "Mg's_neighbours_in_the_pure_crystal": [{"to": "6 O", "distance_Å": 2.1, "stretching_constant_eV_per_Å2": 1.4}], "principal_stiffnesses_against_moving_that_atom_alone_eV_per_Å2": {"Zr": [23.5, 25.8, 25.8], "Mg in the pure crystal": [12.3, 12.3, 12.3]}}, "HSE06": {"mean_conductivity_at_300_K_without_free_carriers_W_per_m_K": {"pure": 51.2, "1e17 per cm³": 51.2, "1e18 per cm³": 50.9, "1e19 per cm³": 48.6, "1e20 per cm³": 36.7, "1e21 per cm³": 16.4}, "defects_per_cm3_that_lower_it_by": {"a tenth": 2.2e+19, "half": 3.4e+20}, "with_1e20_defects_per_cm3": {"fall_at_300_K_percent": 28, "added_thermal_resistivity_at_300_K_m_K_per_kW": 7.8, "conductivity_at_300_K_with_part_of_the_scattering_W_per_m_K": {"the change of mass alone": 42.1, "the change of the bonds alone": 42.3}, "other_conductivities_W_per_m_K": {"at 200 K": {"pure": 83.3, "with_defects": 51.7}, "at 400 K": {"pure": 36.7, "with_defects": 28.5}, "at 600 K": {"pure": 22.6, "with_defects": 19.2}, "with boundaries that limit free paths to 20 nm, at 300 K": {"pure": 19.8, "with_defects": 16.1}, "with boundaries that limit free paths to 100 nm, at 300 K": {"pure": 33.2, "with_defects": 24.2}, "with boundaries that limit free paths to 1000 nm, at 300 K": {"pure": 44.8, "with_defects": 31.3}}, "below_which_half_of_the_heat_is_carried_by_relaxation_times_at_300_K": {"frequency_THz": {"pure": 6.8}, "free_path_nm": {"pure": 34}}, "mean_scattering_rates_of_phonons_at_300_K_per_ns": {"2 THz": {"by_the_defects": 0.95, "by_their_mass_alone": 0.98, "by_their_bonds_alone": 0.32, "in_the_pure_crystal": 53}, "3 THz": {"by_the_defects": 5.5, "by_their_mass_alone": 9.1, "by_their_bonds_alone": 1.7, "in_the_pure_crystal": 130}, "4 THz": {"by_the_defects": 29, "by_their_mass_alone": 93, "by_their_bonds_alone": 5.3, "in_the_pure_crystal": 290}, "6 THz": {"by_the_defects": 180, "by_their_mass_alone": 110, "by_their_bonds_alone": 20, "in_the_pure_crystal": 330}, "8 THz": {"by_the_defects": 89, "by_their_mass_alone": 31, "by_their_bonds_alone": 66, "in_the_pure_crystal": 370}, "12 THz": {"by_the_defects": 170, "by_their_mass_alone": 20, "by_their_bonds_alone": 170, "in_the_pure_crystal": 540}}}, "lowest_resonance": {"frequency_THz": 5.2}, "the_guest's_neighbours": [{"to": "2 O", "distance_Å": 2.1, "stretching_constant_eV_per_Å2": 6.7}, {"to": "4 O", "distance_Å": 2.18, "stretching_constant_eV_per_Å2": 7.1}], "Mg's_neighbours_in_the_pure_crystal": [{"to": "6 O", "distance_Å": 2.1, "stretching_constant_eV_per_Å2": 1.3}], "principal_stiffnesses_against_moving_that_atom_alone_eV_per_Å2": {"Zr": [23.4, 25.9, 25.9], "Mg in the pure crystal": [12.3, 12.3, 12.3]}}, "PBEsol": {"mean_conductivity_at_300_K_without_free_carriers_W_per_m_K": {"pure": 50.5, "1e17 per cm³": 50.5, "1e18 per cm³": 50.2, "1e19 per cm³": 47.8, "1e20 per cm³": 35.2, "1e21 per cm³": 15.1}, "defects_per_cm3_that_lower_it_by": {"a tenth": 2e+19, "half": 2.9e+20}, "with_1e20_defects_per_cm3": {"fall_at_300_K_percent": 30, "added_thermal_resistivity_at_300_K_m_K_per_kW": 8.6, "conductivity_at_300_K_with_part_of_the_scattering_W_per_m_K": {"the change of mass alone": 41.5, "the change of the bonds alone": 40.4}, "other_conductivities_W_per_m_K": {"at 200 K": {"pure": 81.1, "with_defects": 48.6}, "at 400 K": {"pure": 36.2, "with_defects": 27.5}, "at 600 K": {"pure": 22.3, "with_defects": 18.7}, "with boundaries that limit free paths to 20 nm, at 300 K": {"pure": 20.0, "with_defects": 16.1}, "with boundaries that limit free paths to 100 nm, at 300 K": {"pure": 33.5, "with_defects": 23.9}, "with boundaries that limit free paths to 1000 nm, at 300 K": {"pure": 44.8, "with_defects": 30.6}}, "below_which_half_of_the_heat_is_carried_by_relaxation_times_at_300_K": {"frequency_THz": {"pure": 6.9}, "free_path_nm": {"pure": 30}}, "mean_scattering_rates_of_phonons_at_300_K_per_ns": {"2 THz": {"by_the_defects": 1.2, "by_their_mass_alone": 1.1, "by_their_bonds_alone": 0.48, "in_the_pure_crystal": 55}, "3 THz": {"by_the_defects": 7.1, "by_their_mass_alone": 10, "by_their_bonds_alone": 2.5, "in_the_pure_crystal": 150}, "4 THz": {"by_the_defects": 40, "by_their_mass_alone": 110, "by_their_bonds_alone": 8.0, "in_the_pure_crystal": 290}, "6 THz": {"by_the_defects": 170, "by_their_mass_alone": 95, "by_their_bonds_alone": 28, "in_the_pure_crystal": 310}, "8 THz": {"by_the_defects": 90, "by_their_mass_alone": 28, "by_their_bonds_alone": 74, "in_the_pure_crystal": 350}, "12 THz": {"by_the_defects": 170, "by_their_mass_alone": 19, "by_their_bonds_alone": 170, "in_the_pure_crystal": 550}}}, "lowest_resonance": {"frequency_THz": 5.1}, "the_guest's_neighbours": [{"to": "2 O", "distance_Å": 2.1, "stretching_constant_eV_per_Å2": 6.5}, {"to": "4 O", "distance_Å": 2.18, "stretching_constant_eV_per_Å2": 6.8}], "Mg's_neighbours_in_the_pure_crystal": [{"to": "6 O", "distance_Å": 2.1, "stretching_constant_eV_per_Å2": 1.3}], "principal_stiffnesses_against_moving_that_atom_alone_eV_per_Å2": {"Zr": [22.1, 24.3, 24.3], "Mg in the pure crystal": [11.8, 11.8, 11.8]}}}, "agreement": "At 300 K, 1e20 of these defects per cm³ lower the mean conductivity by 29% in r²SCAN, 28% in HSE06 and 30% in PBEsol. So the methods agree closely on the added resistivity, whose largest value is 1.11 times the smallest. Beside that of the Mg that it replaces, the guest's mean stiffness is 103% higher in r²SCAN, 104% higher in HSE06 and 100% higher in PBEsol. In every method the changes of mass and of the bonds scatter about equally. The lowest resonance is at 5.2 THz in r²SCAN, 5.2 THz in HSE06 and 5.1 THz in PBEsol.", "structure": {"host": {"cell_in_Å": {"r²SCAN": {"a": 4.193}, "HSE06": {"a": 4.197}, "PBEsol": {"a": 4.208}}, "sites_in_r²SCAN": [["Mg", "4a", 0.0, 0.0, 0.0], ["O", "4b", 0.5, 0.5, 0.5]], "starting_structure": "a measured one from the Crystallography Open Database"}, "the_guest's_place_in_r²SCAN_as_fractions_of_the_cell": [0.0, 0.0, 0.0], "nearby_atoms_in_r²SCAN_in_Å_from_the_guest_with_x_along_a_and_y_in_the_plane_of_a_and_b": [["Zr", 0.0, 0.0, 0.0], ["O", 0.0, 0.0, 2.11], ["O", 0.0, 0.0, -2.11], ["O", 0.0, 2.19, 0.0], ["O", -2.19, 0.0, 0.0], ["O", 2.19, 0.0, 0.0], ["O", 0.0, -2.19, 0.0], ["Mg", 2.13, 2.13, 0.0], ["Mg", -2.13, -2.13, 0.0], ["Mg", 2.13, -2.13, 0.0], ["Mg", -2.13, 2.13, 0.0], ["Mg", -2.17, 0.0, -2.14], ["Mg", 0.0, 2.17, -2.14], ["Mg", 2.17, 0.0, 2.14], ["Mg", 0.0, -2.17, 2.14], ["Mg", 0.0, -2.17, -2.14], ["Mg", 2.17, 0.0, -2.14], ["Mg", -2.17, 0.0, 2.14], ["Mg", 0.0, 2.17, 2.14]]}, "notes": {"on all the methods": ["These values are for this defect alone, spread at random, with no clusters or precipitates. The higher concentrations may be far more than the crystal can dissolve.", "A charged defect comes with free carriers or with other defects that balance its charge, and their own scattering is left out, as is any heat that carriers conduct. For a shallow dopant, the free carriers can scatter more than the dopant does.", "The charge's pull on the ions is included only within the supercell. In 16 tests in r²SCAN, carrying it on to 11 Å by Coulomb's law typically raised the added resistivity by about 10% (from −4 to +21%), so it's probably a little low here, unless other charges screen that pull. The rates at the lowest frequencies typically rose by half, and at most nearly threefold, while some others fell. In 56 more tests it moved the lowest resonance by over 10% in about a tenth, and at most by a factor of two.", "Scattering by the defect's spin, or by its hopping between equivalent distortions, is left out.", "Spin–orbit coupling is left out.", "In r²SCAN, the added resistivity at 1e20 per cm³ changes by 0.81% without the finest mesh of wavevectors, by relaxation times, and by 3.1% if the second neighbours' own force constants come from the strain alone.", "The pure crystal's own force constants and scattering rates were calculated once beforehand, in 138 core-hours, which the runs below leave out.", "VASP prints its BRMIX warning once in a charged cell's first, rough run, since that starts from neutral atoms' density. That one is harmless."], "on PBEsol": ["Its highest filled level lies only 0.28 eV below the lowest empty one of that spin. The force constants are sensitive to that gap, and phonons may also scatter by exciting the electrons, which is left out."]}, "run_times": ["r²SCAN relaxation in VASP, 3 runs (64 to 216 atoms): 609 to 1,544 s each on 32 vCPUs (Intel Xeon).", "r²SCAN relaxation in VASP (64 atoms): 89 s on 16 vCPUs (AMD EPYC).", "r²SCAN force constants in VASP (64 atoms): 1,708 s on 16 vCPUs (AMD EPYC).", "the change in the force constants, and the supercell's stability, 4 runs: 2 s each on 4 vCPUs (AMD EPYC, Intel Xeon).", "r²SCAN force constants in VASP, 3 runs (216 atoms): 2,205 to 3,361 s each on 32 vCPUs (AMD EPYC, Intel Xeon).", "the T-matrix, and the Boltzmann equation in phono3py, 3 runs: 289 to 303 s each on 16 vCPUs (Intel Xeon).", "the scattering's phase shifts, for any resonances, 3 runs: 52 to 73 s each on 16 vCPUs (AMD EPYC, Intel Xeon).", "HSE06 relaxation in VASP (64 atoms): 553 s on 16 vCPUs (AMD EPYC).", "HSE06 single point, with the orbitals' phases, in VASP (64 atoms): 254 s on 16 vCPUs (Intel Xeon).", "HSE06 force constants in VASP (64 atoms): 4,163 s on 16 vCPUs (AMD EPYC).", "PBEsol relaxation in VASP (64 atoms): 130 s on 16 vCPUs (AMD EPYC).", "PBEsol force constants in VASP (64 atoms): 501 s on 16 vCPUs (AMD EPYC)."]}